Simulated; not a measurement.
{"formula": "MgCdSnF6", "space_group": "P312", "property": "orbital make-up of the electronic states", "method": {"name": "r²SCAN, with Löwdin's projections of the states", "program": "our DFT code", "known_error": "In our tests on 61 crystals, our DFT code and VASP agreed within 0.05 eV on a centre and 1 point on a share nine times in ten, but another choice of orbitals often changes a share by 10 to 60% of itself, and typically moves a centre by 0.1 eV, or by 0.3 for an early metal's d and 0.7 for a metal's p."}, "notes": ["Our DFT code projects the states on free atoms' orbitals, made orthogonal by Löwdin's method, and our own script averages over energy, so counts and shares are approximate.", "A shell's centre is the mean energy of the middle 80% of its filled states, over all its element's atoms, and its marks are the means around their 10% and 90% points. Its count includes its share of the bonds, so a formally empty shell has one too.", "What a shell has below the lowest energy that is counted, as in the 2s bands of N, O and F, is left out, so its count can be short.", "In our tests against measurement (in arXiv:1505.05245 and arXiv:2007.11150), r²SCAN put the d states of Zn and Cd 1.6 to 3.2 eV too high.", "Energies are from the valence-band top, and states are counted down to −12 eV, or −17 for Cd 4d and Sn 5s. A shell may have gaps between its marks, so its centre is a mean and needn't be a level. Weight in a distant band can pull a mark far out, and the centre too.", "The shares of the highest filled and the lowest empty state are means over any states that are degenerate with them. Those within 0.3 eV can differ, since a flatter band nearby can outweigh that state.", "These states are calculated without spin–orbit coupling, which would split Sn 5p.", "The remaining notes are on the crystal's structure and ground state.", "The gap of a halide in r²SCAN is typically 25 to 35% too narrow, by our tests."], "caution": "Some of these results are doubtful; see the notes after them.", "structure": {"cell": {"a": 5.576, "c": 4.958}, "sites": [["Mg", "1a", 0, 0, 0], ["Cd", "1c", "1/3", "2/3", 0], ["Sn", "1f", "2/3", "1/3", 0.5], ["F", "6l", 0.0061, 0.3023, 0.7779]], "relaxed_in": "r²SCAN", "starting_structure": "a calculated one from the Alexandria database"}, "values": {"filled_shells": {"Cd 4d": {"electrons_per_atom": 9.9, "centre_eV": -6.84, "lower_mark_eV": -7.4, "upper_mark_eV": -4.1}, "Sn 5s": {"electrons_per_atom": 1.9, "centre_eV": -3.08, "lower_mark_eV": -7.0, "upper_mark_eV": -0.2}, "Sn 5p": {"electrons_per_atom": 0.6, "centre_eV": -4.54, "lower_mark_eV": -5.9, "upper_mark_eV": -3.5}, "F 2p": {"electrons_per_atom": 5.7, "centre_eV": -3.9, "lower_mark_eV": -5.7, "upper_mark_eV": -2.7}}, "shares_within_0.3_eV_of_the_valence_band_top_percent": {"Sn 5s": 50, "F 2p": 46, "Cd 4d": 1, "the rest": 3}, "shares_within_0.3_eV_of_the_conduction_band_bottom_percent": {"Sn 5p": 45, "F 2p": 10, "Sn 5s": 1, "the rest": 44}, "shares_of_the_highest_filled_state_percent": {"Sn 5s": 49, "F 2p": 48, "Cd 4d": 1, "the rest": 1}, "shares_of_the_lowest_empty_state_percent": {"Sn 5p": 46, "F 2p": 9, "the rest": 45}}, "ground_state": {"method": "r²SCAN", "program": "our DFT code", "energy_above_hull_meV_per_atom": 91, "magnetic_order": "none"}, "notes_on_the_results": {"notes": ["The rest of the states lies in shells that aren't named, such as most elements' outer s, or in no orbital, as between the atoms. At the conduction-band bottom it is so large that the named shells are a poor description. Most metals' empty p shells aren't projected on, so their neighbours' counts and shares take in part of that weight."]}, "run_times": {"this_property": ["Our DFT code, r²SCAN single point with density of states (9 atoms, 5×5×5 k-mesh, 1,584-point k-mesh for the density of states): 20 s on 16 vCPUs (Intel Xeon)."]}}